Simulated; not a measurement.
{"series": "Exchange of hydroxide, oxide or water for C₄H₆O₅, to give Hf(IV) with 1 × L-malate, at a net charge of q", "what_changes": "the net charge q, by protons", "about": "These values are gathered from the members' own records, and the series may have further members that aren't given here. A pair of members is compared in the methods that have both. The methods disagree on it if two put it in opposite orders, each by more than any stated margin, and it's otherwise too close to tell if one is within that margin. Signs are counted likewise. A percentage is null where the mean size is within the margin. Agreement between methods doesn't show that they're right.", "quantities": [{"quantity": "log₁₀ K of exchange, with 12 outer waters", "methods_and_checks": ["Single points in def2-TZVPD and SMD water, with any CCSD(T) in a local approximation (DLPNO) and near its basis limit, on B3LYP-D4's structures and vibrations of the lowest forms that a learned potential proposed, at 25 °C. Any CCSD(T) has ωB97M-V's outer waters. All methods share their arrangements, which scatter by about 6 kJ/mol a solute, so small differences between members may be chance. We found too few measured constants of this sort to check it. As a rough guide, this is the check of our binding constants. Against 553 binding constants that were measured, or follow from measured constants, ωB97M-V's values with 12 outer waters were 2.5 powers of ten off on average (50% of their mean size), with a mean error of +1.8."], "members": [{"member": "q = +2", "note": "[Hf(OH)₂(H₂O)₆]²⁺ + C₄H₆O₅ ⇌ [Hf(C₄H₄O₅)(H₂O)₅]²⁺ + 3 H₂O.", "ωB97M-V": 5.6, "PBE0-D3(BJ)": 7.7, "r²SCAN-D4": 4.9}, {"member": "q = 0", "note": "[Hf(OH)₄(H₂O)₂] + C₄H₆O₅ ⇌ [Hf(C₄H₃O₅)(OH)(H₂O)₃] + 2 H₂O.", "ωB97M-V": 11.9, "PBE0-D3(BJ)": 11.9, "r²SCAN-D4": 11.0, "CCSD(T)": 12.4}, {"member": "q = −2", "note": "[Hf(OH)₆]²⁻ + C₄H₆O₅ ⇌ [Hf(C₄H₃O₅)(OH)₃]²⁻ + 3 H₂O. Its record lists a doubt.", "ωB97M-V": 13.8, "PBE0-D3(BJ)": 15.4, "r²SCAN-D4": 12.2, "CCSD(T)": 14.8}], "agreement": {"margin": 0.5, "all methods": {"on_each_member's_sign": {"agree": 3, "disagree": 0}, "on_each_pair's_order": {"agree": 3, "disagree": 0}}, "PBE0-D3(BJ) against ωB97M-V": {"on_each_member's_sign": {"agree": 3, "disagree": 0}, "on_each_pair's_order": {"agree": 3, "disagree": 0}, "mean_difference": 1.23, "mean_absolute_difference_as_percent_of_the_mean_size": 11.8, "mean_absolute_difference_in_changes_between_members_as_percent_of_their_mean_size": 25.6}, "r²SCAN-D4 against ωB97M-V": {"on_each_member's_sign": {"agree": 3, "disagree": 0}, "on_each_pair's_order": {"agree": 3, "disagree": 0}, "mean_difference": -1.07, "mean_absolute_difference_as_percent_of_the_mean_size": 10.2, "mean_absolute_difference_in_changes_between_members_as_percent_of_their_mean_size": 11.0}, "CCSD(T) against ωB97M-V": {"on_each_member's_sign": {"agree": 2, "disagree": 0}, "on_each_pair's_order": {"agree": 1, "disagree": 0}, "mean_difference": 0.75, "mean_absolute_difference_as_percent_of_the_mean_size": 5.8, "mean_absolute_difference_in_changes_between_members_as_percent_of_their_mean_size": 26.3}}}, {"quantity": "log₁₀ K of exchange, with no outer waters", "methods_and_checks": ["Single points in def2-TZVPD and SMD water, with any CCSD(T) in a local approximation (DLPNO) and near its basis limit, on B3LYP-D4's structures and vibrations of the lowest forms that a learned potential proposed, at 25 °C. Each species' form was chosen by ωB97M-V, allowing for outer waters, and so needn't be its lowest without them, or in another method. We found too few measured constants of this sort to check it. As a rough guide, this is the check of our binding constants. Against 553 binding constants that were measured, or follow from measured constants, ωB97M-V's values with no outer waters were 9.3 powers of ten off on average (185% of their mean size), with a mean error of +9.3."], "members": [{"member": "q = +2", "note": "[Hf(OH)₂(H₂O)₆]²⁺ + C₄H₆O₅ ⇌ [Hf(C₄H₄O₅)(H₂O)₅]²⁺ + 3 H₂O.", "ωB97M-V": 8.0, "PBE0-D3(BJ)": 8.6, "r²SCAN-D4": 7.3, "LC-ωPBE-D3(BJ)": 9.6}, {"member": "q = 0", "note": "[Hf(OH)₄(H₂O)₂] + C₄H₆O₅ ⇌ [Hf(C₄H₃O₅)(OH)(H₂O)₃] + 2 H₂O.", "ωB97M-V": 9.5, "PBE0-D3(BJ)": 9.0, "r²SCAN-D4": 8.9, "LC-ωPBE-D3(BJ)": 10.0, "CCSD(T)": 9.9}, {"member": "q = −2", "note": "[Hf(OH)₆]²⁻ + C₄H₆O₅ ⇌ [Hf(C₄H₃O₅)(OH)₃]²⁻ + 3 H₂O. Its record lists a doubt.", "ωB97M-V": 24.3, "PBE0-D3(BJ)": 25.9, "r²SCAN-D4": 24.5, "LC-ωPBE-D3(BJ)": 25.8, "CCSD(T)": 25.3}], "agreement": {"margin": 0.5, "all methods": {"on_each_member's_sign": {"agree": 3, "disagree": 0}, "on_each_pair's_order": {"agree": 2, "disagree": 0, "too_close_to_tell": 1}}, "PBE0-D3(BJ) against ωB97M-V": {"on_each_member's_sign": {"agree": 3, "disagree": 0}, "on_each_pair's_order": {"agree": 2, "disagree": 0, "too_close_to_tell": 1}, "mean_difference": 0.567, "mean_absolute_difference_as_percent_of_the_mean_size": 6.5, "mean_absolute_difference_in_changes_between_members_as_percent_of_their_mean_size": 12.9}, "r²SCAN-D4 against ωB97M-V": {"on_each_member's_sign": {"agree": 3, "disagree": 0}, "on_each_pair's_order": {"agree": 3, "disagree": 0}, "mean_difference": -0.367, "mean_absolute_difference_as_percent_of_the_mean_size": 3.6, "mean_absolute_difference_in_changes_between_members_as_percent_of_their_mean_size": 5.5}, "LC-ωPBE-D3(BJ) against ωB97M-V": {"on_each_member's_sign": {"agree": 3, "disagree": 0}, "on_each_pair's_order": {"agree": 2, "disagree": 0, "too_close_to_tell": 1}, "mean_difference": 1.2, "mean_absolute_difference_as_percent_of_the_mean_size": 8.6, "mean_absolute_difference_in_changes_between_members_as_percent_of_their_mean_size": 6.7}, "CCSD(T) against ωB97M-V": {"on_each_member's_sign": {"agree": 2, "disagree": 0}, "on_each_pair's_order": {"agree": 1, "disagree": 0}, "mean_difference": 0.7, "mean_absolute_difference_as_percent_of_the_mean_size": 4.1, "mean_absolute_difference_in_changes_between_members_as_percent_of_their_mean_size": 4.1}}}, {"quantity": "the product's shortest bond from the centre to that ligand, in Å", "methods_and_checks": ["B3LYP-D4 in C-PCM water, with no outer waters. Each species' form was chosen by ωB97M-V, allowing for outer waters, and so needn't be its lowest without them, or in another method."], "members": [{"member": "q = +2", "note": "In [Hf(C₄H₄O₅)(H₂O)₅]²⁺.", "B3LYP-D4": 2.012}, {"member": "q = 0", "note": "In [Hf(C₄H₃O₅)(OH)(H₂O)₃].", "B3LYP-D4": 2.04}, {"member": "q = −2", "note": "In [Hf(C₄H₃O₅)(OH)₃]²⁻.", "B3LYP-D4": 2.081}]}]}